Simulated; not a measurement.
{"formula": "Mg2HgTe3", "space_group": "Cc", "property": "point defect", "of": {"defect": "Hg on Te's site", "site_is_one_of": [["Te", "4a", 0.3739, 0.0854, 0.1207], ["Te", "4a", 0.3771, 0.253, 0.6286], ["Te", "4a", 0.3832, 0.4161, 0.128]]}, "method": {"name": "r²SCAN+rVV10 supercell at one k-point, searched from several starting structures in PBEsol, corrected for its size, and set against HSE06's band edges", "program": "VASP 6.6.1, with our DFT code for the band edges and the permittivity, and pydefect 0.10.1 for the correction", "known_error": "This sort of defect wasn't checked systematically, but donors' levels deeper than 0.1 eV were 0.4 eV from measured ones on average, and anion vacancies' 0.6 eV; formation energies were 0.5 eV off for Schottky and Frenkel pairs, nearly all in halides, and a like calculation of neutral oxygen vacancies was 0.8 eV off."}, "notes": ["Charges from +2 to −4 were calculated, in a supercell of 48 atoms whose images lie 12.1 Å apart. There, at one mean-value k-point, away from Γ, VASP relaxed 22 defect structures with PBEsol, and then, with r²SCAN+rVV10, the best at each charge that the defect held. A relaxation stops, often at its first step in the second functional, once it is predicted to gain under 4 meV more in the first or 8 meV in the second, and that gain is counted. One that runs out of steps may have up to 50 meV left. The size correction (after Kumagai and Oba) uses a static permittivity of 10.3 to 11.1 by axis.", "Only the nearest neighbours are listed, so longer bonds may be left out.", "The remaining notes are on the crystal's structure and ground state.", "The gap in r²SCAN+rVV10 is typically 20 to 30% too narrow, by our tests.", "With spin–orbit coupling a gap in r²SCAN+rVV10 is usually too narrow, so it needn't be nearer the real one than the gap without."], "caution": "Some of these results are doubtful; see the notes after them.", "structure": {"cell": {"a": 7.917, "b": 13.709, "c": 7.936, "beta": 109.59}, "sites": [["Mg", "4a", 0, 0.0827, 0], ["Mg", "4a", 0.0044, 0.2496, 0.5006], ["Hg", "4a", 0.0025, 0.4159, 0.9991], ["Te", "4a", 0.3739, 0.0854, 0.1207], ["Te", "4a", 0.3771, 0.253, 0.6286], ["Te", "4a", 0.3832, 0.4161, 0.128]], "relaxed_in": "r²SCAN+rVV10", "starting_structure": "a calculated one from the Alexandria database"}, "values": {"stable_charges": null, "transition_levels": null, "formation_energy_with_fermi_level_at_valence_band_top_eV": null, "formation_energy_with_fermi_level_in_mid_gap_eV": null}, "ground_state": {"method": "r²SCAN+rVV10", "program": "our DFT code", "energy_above_hull_meV_per_atom": 12, "magnetic_order": "none"}, "notes_on_the_results": {"notes": ["The band edges are HSE06's, by our DFT code, 2.1 eV apart. Aligned by the mean electrostatic potential, HSE06's valence-band top lies 0.25 eV below r²SCAN+rVV10's, and its conduction-band bottom 0.12 eV above r²SCAN+rVV10's, whose gap is 1.71 eV with the supercell's settings. These values leave out spin–orbit coupling, which narrows the ground state's gap by 0.24 eV. Unless it is said below, a deep level stays put while those edges move, so its depth changes by that edge's shift.", "The defect's levels aren't settled, since at a charge of −4 the whole cell rearranged. Started from the same rearrangement, the perfect supercell gains nothing that matters in PBEsol, so the rearrangement is the defect's own, and reaches too far for this cell.", "The study goes on without counting those runs of the defect, so none of the numbers below is settled. That leaves no calculated state at a charge of −4, though one there may be stable. It may lie far lower, so any formation energy below may be far too high, and any charge beyond those that were calculated is a guess. As the Fermi level rises through the gap, the defect's charge goes from +2 to 0, then −1, then −2. (+2/0) lies 0.88 eV above the valence-band top and 1.20 eV below the conduction-band bottom. It takes more than one electron at once (negative U), and there the charge +1 lies 0.24 eV higher. (0/−1) lies 1.78 eV above the valence-band top and 0.30 eV below the conduction-band bottom. (−1/−2) lies 1.79 eV above the valence-band top and 0.28 eV below the conduction-band bottom: its hole traps itself on a single Hg (one with 2 Te neighbours). That comes from the closed shell's own orbital, counted from the band edge, which avoids the self-interaction that spreads such a carrier. This level moves with that edge, so HSE06's shift is no part of its depth. In our tests a carrier that spreads this far over its neighbours came out 0.2 to 0.3 eV too deep in a cell of the usual size.", "At a charge of −2, it has 2 Mg at 2.66 to 2.88 Å and 2 Hg at 2.92 Å, where Te had 2 Mg at 2.79 Å and 2 Hg at 2.83 Å, and lies 1.2 Å off the site, and one Hg atom has moved 1.9 Å off its site. At a charge of 0, it has 2 Mg at 2.76 to 3.22 Å and 2 Hg at 2.98 to 3.16 Å, where Te had 2 Mg at 2.79 Å and 2 Hg at 2.83 Å, and lies 1.0 Å off the site, and one Hg atom has moved 1.6 Å off its site. At a charge of +2, it has 2 Mg at 3.04 Å, 1 Hg at 3.14 Å and 1 Te at 3.69 Å, where Te had 2 Mg at 2.79 Å and 2 Hg at 2.83 Å (of which 1 Hg is now 4.69 Å away), and lies 1.1 Å off the site, and 2 Hg atoms have moved 0.6 to 0.7 Å away from the defect's site. At a charge of −1 the defect has the trapped hole. 31% of its orbital is on one Hg, with 29% in all on three Te and 16% in all on two more Hg nearby. The first Hg's 2 bonds to Te, of 3.04 to 3.21 Å, shorten by between 0.14 and 0.29 Å. The angle between those two bonds opens from 97° to 109°.", "Formation energy, not settled: 1.79 eV with the Fermi level in mid-gap (0.04 eV at the valence-band top and 1.22 eV at the conduction-band bottom), under the conditions of growth that favour the defect most, with chemical potentials, counted from the elements at 0 K, of 0.00 eV for Hg and −0.32 eV for Te, in equilibrium with elemental Hg and solid HgTe from the Materials Project. Under the conditions that favour it least, it costs 0.47 eV more. These energies put the crystal 12 meV per atom above its competing phases of other formulas, which is within the functional's error, so it is taken as level with them, which narrows the chemical potentials' range or fixes them.", "At a charge of +1 the defect can capture a hole from the valence-band top, which frees 1.12 eV. Its luminescence isn't settled, since its levels aren't, so these numbers are only for information. The atoms then move, by 21.8 amu^½ Å in mass-weighted distance, and give 0.65 eV to phonons, so the emission peaks at 0.47 eV. Of that relaxation, 0.10 eV is the correction for the cell's size, mostly for the ions' polarisation beyond it. The motion and its forces are only those within the cell. By the forces that set off that motion, the phonons' mean energy is 13 meV, and so the Huang–Rhys factor is 48. That makes the band 0.22 eV wide at half its height in the cold, and 0.44 eV at 300 K. The two states' parabolas cross 0.09 eV up, which is the classical barrier to capture without light. Any error in HSE06's gap passes into these energies. This capture is at the level (+2/+1), 1.12 eV above the valence-band top and 0.95 eV below the conduction-band bottom. That isn't among the levels above, since the state at a charge of +1 misses being stable by 0.24 eV where it comes nearest. In that state, with one unpaired electron and 74% of the atoms' spin on two Hg and two Te, it has 2 Hg at 2.84 to 3.18 Å and 2 Mg at 2.85 to 3.25 Å, where Te had 2 Mg at 2.79 Å and 2 Hg at 2.83 Å, and lies 0.3 Å off the site.", "At a charge of −4 at least one starting structure didn't settle, or rearranged the whole cell, and is left out. It didn't settle on every site, so a lower one may have been missed.", "These further numbers aren't settled. A state at a charge of −4 isn't counted, since the whole cell rearranged. If it is counted, then by r²SCAN+rVV10's own states, at +2, +1, 0, −1, −2 and −4, without the trapped one, the uncounted state at a charge of −4 misses being stable by 0.45 eV."]}, "run_times": {"this_property": ["Our DFT code, r²SCAN single point, 2 runs (12 atoms): 13 s (3×3×3 k-mesh) and 30 s (96 k-points) on 4 vCPUs (AMD EPYC).", "Our DFT code, r²SCAN single point with band energies (12 atoms, 3×3×3 k-mesh, bands at 80 k-points): 18 s on 16 vCPUs (AMD EPYC).", "Our DFT code, r²SCAN single point with band energies, 4 runs (12 atoms): from 15 s (3×3×3 k-mesh, bands at 8 k-points) to 34 s (60 k-points, bands at 4 k-points) on 4 vCPUs (AMD EPYC), summing to 85 s.", "Our DFT code, HSE06 single point with band energies (12 atoms, 3×3×3 k-mesh, bands at 3 k-points): 2.5 min on 16 vCPUs (AMD EPYC).", "Our DFT code, r²SCAN DFPT Γ-point phonons, permittivity and Born charges with their ground state (12 atoms, 36 k-points, 6×6×6 k-mesh for the density and further k-points of its own for the field's response): 3.6 min on 16 vCPUs (AMD EPYC).", "pydefect, finite-size charge corrections, 30 runs: 2 to 4 s each on 4 vCPUs, summing to 82 s.", "Its runs, timed or not, include those on the perfect crystal, and any on an element, but not those behind its hull of competing phases."]}}